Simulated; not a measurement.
{"formula": "RbScHBP2O9", "space_group": "P-1", "property": "relaxed structure and formation energy", "method": {"name": "r²SCAN", "program": "dft", "known_error": "On oxides and halides in our tests, it missed measured formation enthalpies by 0.07 eV per atom and volumes by 1% on average. Its competing phases and elements may have used any of our builds. Put on one zero, their energies agreed within 0.13 meV per atom in nine of ten, but about one magnetic run in fifty ended in another state."}, "notes": ["The hull is built from a list of measured and predicted phases of these elements, in the same method. Most of those were relaxed by a learned potential and then loosely by DFT, which in a few left the potential's cell as it was.", "In our tests the cohesive energies of 22 transition metals missed by 0.4 eV per atom on average, and a compound carries its elements' errors in proportion.", "A label such as P1 counts that element's sites, in the structure's order.", "Our list of phases has no other structure of this formula, so none was compared.", "The gap in r²SCAN is typically 20 to 30% too narrow, by our tests."], "values": {"formation_energy_eV_per_atom": -2.653, "energy_above_hull_meV_per_atom": 0, "cohesive_energy_eV_per_atom": 5.7, "band_gap_eV": 5.55, "gap_is_direct": false, "least_direct_gap_eV": 5.56, "density_g_per_cm3": 3.11, "volume_Å3_per_atom": 12.39, "magnetic_order": "none", "dimensions_of_bonding": 3, "is_polar": false, "nearest_neighbours_Å": {"H–O": 0.97, "B–O": 1.45, "P–O": 1.51, "Sc–O": 2.06, "Rb–O": 2.89}, "neighbours": {"Rb": "10 O at 2.89 to 3.27 Å [3 more O at 3.68 to 3.72 Å]", "Sc": "6 O at 2.06 to 2.16 Å [ScO₆ octahedron, angles 82 to 100°]", "H": "1 O at 0.97 Å, facing 1 O at 2.17 Å (O–H···O 140°)", "B": "4 O at 1.45 to 1.49 Å", "P1 and P2": "4 O at 1.51 to 1.57 Å", "O1 and O7": "1 P at 1.51 to 1.54 Å, 1 Sc at 2.07 to 2.10 Å (P–O–Sc 134 to 152°) and 1 Rb at 3.21 to 3.27 Å", "O2, O4 and O9": "1 P at 1.52 to 1.54 Å, 1 Sc at 2.06 to 2.13 Å (P–O–Sc 127 to 146°) and 2 Rb at 2.94 to 3.13 Å", "O3": "1 H at 0.97 Å, 1 B at 1.47 Å and 1 Sc at 2.16 Å (B–O–Sc 134°)", "O5 and O8": "1 B at 1.46 to 1.49 Å, 1 P at 1.55 to 1.57 Å (B–O–P 130 to 134°) and 1 Rb at 2.89 to 2.92 Å", "O6": "1 B at 1.45 Å and 1 P at 1.55 Å (B–O–P 134°)"}, "shortest_distances_of_other_pairs_Å": {"Rb–P": 3.45, "Rb–B": 3.64, "Rb–Sc": 3.81}, "lowest_mixture_of_other_formulas": [{"formula": "RbScP2O7", "space_group": "P2_1/c", "share_of_atoms": 0.629, "formation_energy_eV_per_atom": -2.879, "structure_is_by_analogy": true}, {"formula": "RbB5O7(OH)2·H2O", "space_group": "P2_1/c", "share_of_atoms": 0.191, "formation_energy_eV_per_atom": -2.145, "structure_is_by_analogy": true}, {"formula": "H3BO3", "space_group": "P3_2", "share_of_atoms": 0.067, "formation_energy_eV_per_atom": -1.61, "structure_is_from": "the Materials Project"}, {"formula": "BPO4", "space_group": "I-4", "share_of_atoms": 0.057, "formation_energy_eV_per_atom": -2.48, "structure_is_from": "the Materials Project"}, {"formula": "ScPO4", "space_group": "I4_1/amd", "share_of_atoms": 0.057, "formation_energy_eV_per_atom": -3.164, "structure_is_from": "the Materials Project"}], "energy_above_that_mixture_meV_per_atom": -6}, "measured": ["Measured at an unlisted temperature: a = 5.330 Å, b = 8.392 Å, c = 8.432 Å, α = 87.27°, β = 80.12° and γ = 86.60° (Menezes et al., Zeitschrift für Kristallographie - New Crystal Structures 221, 253, 2006; COD 8102948). The relaxed volume is 0.3% larger. In the measured cell, the relaxed fractional coordinates put every atom but H within 0.07 Å of its measured place, and every H within 0.25 Å. A measured place of H is often rough, above all where it was found with X-rays, which hardly see H and put it too near the atom that it is bonded to.", "Measured: volume 12.35 Å³/atom (293 K, diffraction)."], "structure": {"cell": {"a": 5.34, "b": 8.437, "c": 8.39, "alpha": 87.62, "beta": 80.13, "gamma": 86.71}, "sites": [["Rb", "2i", 0.2231, 0.324, 0.1215], ["Sc", "2i", 0.2178, 0.8072, 0.2005], ["H", "2i", 0.0928, 0.8713, 0.5213], ["B", "2i", 0.3862, 0.7248, 0.5633], ["P", "2i", 0.2883, 0.9403, 0.8049], ["P", "2i", 0.3103, 0.4187, 0.6969], ["O", "2i", 0.042, 0.9987, 0.7445], ["O", "2i", 0.0664, 0.3556, 0.7912], ["O", "2i", 0.2151, 0.799, 0.4589], ["O", "2i", 0.2241, 0.8289, 0.954], ["O", "2i", 0.2486, 0.5982, 0.6649], ["O", "2i", 0.3777, 0.338, 0.531], ["O", "2i", 0.4488, 0.0733, 0.8381], ["O", "2i", 0.458, 0.8415, 0.6686], ["O", "2i", 0.468, 0.6029, 0.2101]], "relaxed_in": "r²SCAN", "before_relaxation": {"source": "a measured one from the Crystallography Open Database", "space_group": "P-1", "cell": {"a": 5.33, "b": 8.392, "c": 8.432, "alpha": 87.27, "beta": 80.12, "gamma": 86.6}, "sites": [["Rb", "2i", 0.2218, 0.3259, 0.1212], ["Sc", "2i", 0.2203, 0.8081, 0.1997], ["H", "2i", 0.111, 0.853, 0.5], ["B", "2i", 0.3835, 0.7261, 0.5613], ["P", "2i", 0.2883, 0.9372, 0.8063], ["P", "2i", 0.308, 0.418, 0.6954], ["O", "2i", 0.0379, 0.9964, 0.7526], ["O", "2i", 0.0635, 0.3557, 0.7892], ["O", "2i", 0.2135, 0.8013, 0.4564], ["O", "2i", 0.2325, 0.8226, 0.9534], ["O", "2i", 0.2451, 0.5978, 0.6593], ["O", "2i", 0.3762, 0.3342, 0.5325], ["O", "2i", 0.4488, 0.0706, 0.8383], ["O", "2i", 0.4542, 0.8415, 0.6675], ["O", "2i", 0.4717, 0.6019, 0.2109]]}}, "notes_on_the_results": {"notes": ["DFT reaches this structure both by itself and after a learned potential has taken the relaxation's first steps. No distortion of lower symmetry was looked for, except any that an order of spins or orbitals brings, so the crystal may be unstable against one.", "Through its 6 O, Sc shares corners with 1 B and 5 P. Through its 4 O, B shares corners with 1 Sc and 3 P. Through its 4 O, P1 shares corners with 3 Sc and 1 B. Through its 4 O, P2 shares corners with 2 Sc and 2 B. That count leaves out Rb.", "The formation energy is relative to bcc Rb, hcp Sc (ferromagnetic in r²SCAN, unlike the real metal; the moments lower that metal by about 40 meV per Sc atom), H₂ molecules, α-rhombohedral B, black P (measured enthalpies usually start from red P or else from white P, which lies higher) and O₂ molecules.", "The relaxed crystal is itself among the listed phases, one from the Materials Project, and the Materials Project or the COD lists a sample in its space group.", "No moments survive from a start with parallel spins.", "The band gap is indirect, from the zone-boundary point k = (0, 0.5, 0) to a point near k = (0.24, −0.27, 0.05). The least direct gap lies at the zone-boundary point k = (0, 0.5, 0). Here k is in the reciprocal axes of the conventional cell."]}, "run_times": {"relaxation_and_ground_state": ["The learned potential PET-MAD, first guess at the structure, which DFT may not use (30 atoms): 26 s on 4 vCPUs (AMD EPYC).", "r²SCAN single point, 3 runs (30 atoms): from 14 s (32 k-points, spin-polarised) to 19 s (112 k-points) on 16 vCPUs (AMD EPYC), summing to 47 s.", "r²SCAN relaxation, 2 runs (30 atoms): 10 s (20 k-points, 8 steps) and 16 s (32 k-points, 6 steps) on 16 vCPUs (AMD EPYC).", "r²SCAN single point with band energies, 2 runs (30 atoms, 32 k-points): 11 s (bands at 22 k-points) and 16 s (bands at 111 k-points) on 16 vCPUs (AMD EPYC).", "Together these used 28 vCPU-minutes."]}}